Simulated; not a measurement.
{"formula": "MoO3", "space_group": "P6_3/m", "property": "point defect", "of": {"defect": "interstitial Mo"}, "method": {"name": "HSE06 supercell at one k-point, with the atoms held where r²SCAN left them after a search in PBEsol, and corrected for its size", "program": "VASP 6.6.1, with our DFT code for the band gap and the permittivities, and pydefect 0.10.1 for the correction"}, "notes": ["Charges from +6 to −2 were calculated, in a supercell of 72 atoms whose images lie 10.7 Å apart. There, at one mean-value k-point, away from Γ, VASP relaxed 35 defect structures with PBEsol, and then, with r²SCAN, the best at each charge that the defect held. A relaxation stops, often at its first step in the second functional, once it is predicted to gain under 4 meV more in the first or 8 meV in the second, and that gain is counted. One that runs out of steps may have up to 50 meV left. The size correction (after Kumagai and Oba) uses a static permittivity of 7.7 to 15.1 by axis.", "Each charge's spin was chosen at a k-point that splits degenerate levels, and in PBEsol unless another came close there, so a higher one may be the true one. Only its likeliest places were calculated, so a lower one may have been missed. Only the nearest neighbours are listed, so longer bonds may be left out.", "In such a compound of Mo, HSE06's gap may be too wide as well as too narrow, and the levels' depths err with it.", "The remaining notes are on the crystal's structure and ground state.", "In a wide-gap oxide of Ti, V, Nb, Ta, Mo or W, the gap in r²SCAN is typically 0 to 15% below the measured edge of absorption, by our tests."], "caution": "Some of these results are doubtful; see the notes after them.", "structure": {"cell": {"a": 10.745, "c": 3.692}, "sites": [["Mo", "6h", 0.1086, 0.461, 0.25], ["O", "6h", 0.0141, 0.2818, 0.25], ["O", "6h", 0.2153, 0.7155, 0.25], ["O", "6h", 0.5013, 0.422, 0.25]], "relaxed_in": "r²SCAN", "starting_structure": "a calculated one from the Open Quantum Materials Database"}, "values": {"host_band_gap_eV": 4.32, "stable_charges": null, "transition_levels": [{"charges": "+6/+5", "above_valence_band_eV": null, "below_conduction_band_eV": null}, {"charges": "+5/+1", "above_valence_band_eV": null, "below_conduction_band_eV": null}, {"charges": "+1/-1", "above_valence_band_eV": null, "below_conduction_band_eV": null}]}, "ground_state": {"method": "r²SCAN", "program": "our DFT code", "energy_above_hull_meV_per_atom": 45, "magnetic_order": "none"}, "notes_on_the_results": {"notes": ["VASP then ran HSE06 on nine of the defect's structures and on the perfect cell, with the atoms held. Those are the states that were stable in r²SCAN or might become so, with any other spin that lay lowest in PBEsol but that neither of the two could hold, and the hybrid hasn't tested any other charge. The valence-band top is the perfect cell's highest level, moved by r²SCAN's step from its k-point to the true top, and the gap of 4.3 eV is HSE06's by our DFT code.", "As the Fermi level rises through the gap, the defect's charge seems to go from +6 to +5, then +1, then −1. (+6/+5) isn't settled, and came out 1.01 eV above the valence-band top and 3.32 eV below the conduction-band bottom. (+5/+1) isn't settled, and came out 2.02 eV above the valence-band top and 2.30 eV below the conduction-band bottom. It takes more than one electron at once (negative U), and there the charge +4 lies 0.38 eV higher, +3 lies 0.26 eV higher and +2 lies 0.23 eV higher. (+1/−1) isn't settled: at a charge of 0, a further electron may well be held like the one before it, but this method can't show by how much. Whatever that state's energy, the charges +1 and −1 cross 3.79 eV above the valence-band top and 0.53 eV below the conduction-band bottom, so the donor level is at least that deep. The charge of −1 may not be stable at all, since the state at a charge of 0 may lie lower.", "Counting from the valence-band top, the study from r²SCAN's energies, in the same gap, has (+6/+5) at 1.19 eV; (+5/+3) at 2.09 eV; (+3/+1) at 2.24 eV; (+1/0) at 3.61 eV; (0/−1) at 3.90 eV. Not all of that study's levels are settled.", "At a charge of +5, with one unpaired electron and 62% of the atoms' spin on one Mo, it has 4 O at 1.65 to 1.89 Å, and one O atom has moved 2.6 Å towards it. At a charge of +6, it has 4 O at 1.64 to 1.90 Å, and one O atom has moved 2.6 Å towards it. At a charge of +1, with one unpaired electron and 75% of the atoms' spin on five Mo, it has 4 O at 1.67 to 1.84 Å, and one O atom has moved 2.2 Å towards it. At a charge of −1, with one unpaired electron and 88% of the atoms' spin on seven Mo, it has 3 O at 1.76 Å.", "At a charge of +3, HSE06 leaves a force of 2.4 eV/Å, net of any in the perfect cell, on an atom of a localised state that misses being stable by 0.26 eV, so that state might gain up to some tenths of an eV by relaxing.", "Where Mo has a partly filled d or f shell, its levels are less sure, since its structures and spins come from semilocal functionals, and a hybrid too can misplace such a shell. At a charge of +1 and −1 the host's own atoms have taken moments in the hybrid, which the runs without spin lack. That can make it far too stable, so these levels and energies can't be trusted. At a charge of +6 the correction for the cell's size is 6.4 eV. It takes the charge as a point, and hasn't been tested here at so high a charge, so what rests on that state is less sure than usual.", "These further numbers aren't settled. By HSE06's own states, at +6, +5, +4, +3, +2, +1, 0, −1 and −2, (+1/0) lies 0.02 eV inside the conduction band.", "In r²SCAN another spin lay about as low at a charge of +1. The hybrid may not have been run with that spin, so such a charge may be more stable than it seems here.", "The remaining notes are on the crystal's structure and ground state.", "The crystal lies 45 meV per atom above another structure of this formula, one from the Materials Project in space group P2_1/c.", "Another structure of this formula, a measured one (COD 9014987) in space group Pnma, lies 17 meV per atom below the crystal."], "on_the_method": {"known_error": "This sort of defect wasn't checked systematically, but donors' levels deeper than 0.1 eV were 0.3 eV from measured ones on average, and anion vacancies' 0.5 eV."}}, "run_times": {"this_property": ["Our DFT code, r²SCAN single point (24 atoms, 54 k-points): 16 s on 4 vCPUs (Intel Xeon).", "Our DFT code, HSE06 single point with band energies, 2 runs (24 atoms, 20 k-points): 56 s (bands at 1 k-point) and 1.8 min (bands at 2 k-points) on 16 vCPUs (Intel Xeon).", "Our DFT code, r²SCAN single point with band energies (24 atoms, 72 k-points, bands at 4 k-points): 12 s on 4 vCPUs (Intel Xeon).", "Our DFT code, r²SCAN DFPT Γ-point phonons, permittivity and Born charges with their ground state (24 atoms, 54 k-points, further k-points of its own for the field's response): 58 s on 16 vCPUs (AMD EPYC).", "pydefect, finite-size charge corrections, 48 runs: 2 to 4 s each on 4 vCPUs, summing to 1.9 min.", "Its runs, timed or not, include those on the perfect crystal, and the semilocal search for the defect's structures."]}}